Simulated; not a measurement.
{"formula": "CdP4", "space_group": "P2_1/c", "property": "point defect", "of": {"defect": "C on P's site", "site": ["P", "4e", 0.3995, 0.602, 0.1003]}, "method": {"name": "HSE06 supercell at one k-point, with the atoms held where r²SCAN left them after a search in PBEsol, and corrected for its size", "program": "VASP 6.6.1, with our DFT code for the band gap and the permittivities, our DFT code for the step to the valence-band top, and pydefect 0.10.1 for the correction", "known_error": "Only two deep acceptors' levels were checked, which were 0.06 and 0.13 eV deeper than measured. Any check of this hybrid's levels against measurement, here or in the notes, used r²SCAN's step from the supercell's highest filled level to the valence-band top. None was repeated with the hybrid's own step, which is used here. That step is calculated in our DFT code, and is taken to be the same in VASP."}, "notes": ["Charges from +1 to −1 were calculated, in a supercell of 50 atoms whose images lie 10.0 Å apart. There, at one mean-value k-point, away from Γ, VASP relaxed eleven defect structures with PBEsol, and then, with r²SCAN, the best at each charge that the defect held. A relaxation stops, often at its first step in the second functional, once it is predicted to gain under 4 meV more in the first or 8 meV in the second, and that gain is counted. One that runs out of steps may have up to 50 meV left. The size correction (after Kumagai and Oba) uses a static permittivity of 16 to 26 by axis. Of two sites it is on the one that is lowest at a charge of −1, by 0.08 eV in PBEsol. Its other charges were started only there, and on another site its levels may differ.", "Only the nearest neighbours are listed, so longer bonds may be left out."], "structure": {"cell": {"a": 5.289, "b": 5.176, "c": 7.66, "beta": 99.41}, "sites": [["Cd", "2a", 0, 0, 0], ["P", "4e", 0.2623, 0.2104, 0.7519], ["P", "4e", 0.3995, 0.602, 0.1003]], "relaxed_in": "r²SCAN", "starting_structure": "a measured one from the Crystallography Open Database"}, "values": {"host_band_gap_eV": 1.03, "stable_charges": [0, -1], "transition_levels": [{"charges": "0/-1", "above_valence_band_eV": 0.02, "below_conduction_band_eV": 1.01}]}, "ground_state": {"method": "r²SCAN", "program": "our DFT code", "energy_above_hull_meV_per_atom": 0, "magnetic_order": "none"}, "notes_on_the_results": {"notes": ["VASP then ran HSE06 on three of the defect's structures and on the perfect cell, with the atoms held. Those are the states that were stable in r²SCAN or might become so, and the hybrid hasn't tested any other charge. The valence-band top is the perfect cell's highest level, moved by HSE06's own step from its k-point to the true top, and the gap of 1.0 eV is HSE06's by our DFT code. The step from the perfect cell's highest filled level to the valence-band top is 0.34 eV, by two HSE06 runs in our DFT code on r²SCAN's structures: the perfect supercell at its one k-point, and the crystal's own cell on a k-mesh. Having only one k-point shifts that level, usually downwards through the exact exchange, and counting the step from it cancels that error.", "As the Fermi level rises through the gap, the defect's charge goes from 0 to −1. (0/−1) lies 0.02 eV above the valence-band top and 1.01 eV below the conduction-band bottom. No positive state was found to be stable in the gap (though the crossing (+1/0) lies only 0.04 eV inside the valence band).", "Counting from the valence-band top, the study from r²SCAN's energies, in the same gap, has (0/−1) at 0.10 eV.", "At a charge of −1, it has 3 P at 1.84 to 1.90 Å, where P had 3 P at 2.18 to 2.27 Å, and lies 0.3 Å off the site, and one Cd atom has moved 0.8 Å towards the defect's site. At a charge of 0, with one unpaired electron and 41% of the atoms' spin on one C, it has 3 P at 1.78 to 1.83 Å, where P had 3 P at 2.18 to 2.27 Å, and lies 0.6 Å off the site.", "The remaining notes are on the crystal's structure and ground state.", "At its size, the gap in r²SCAN is typically 20 to 40% too narrow, by our tests, and can be under half the real one."]}, "run_times": {"this_property": ["Our DFT code, r²SCAN single point (10 atoms, 48 k-points): 8 s on 4 vCPUs (AMD EPYC).", "Our DFT code, HSE06 single point with band energies (10 atoms, 72 k-points, bands at 5 k-points): 91 s on 16 vCPUs (AMD EPYC).", "Our DFT code, r²SCAN single point with band energies (10 atoms, 90 k-points, bands at 4 k-points): 10 s on 4 vCPUs (AMD EPYC).", "Our DFT code, r²SCAN DFPT Γ-point phonons, permittivity and Born charges with their ground state (10 atoms, 120 k-points, 486-point k-mesh for the density and further k-points of its own for the field's response): 78 s on 16 vCPUs (AMD EPYC).", "Our DFT code, r²SCAN DFPT Γ-point phonons with their ground state (10 atoms, 420 k-points): 64 s on 16 vCPUs (AMD EPYC).", "pydefect, finite-size charge corrections, 13 runs: 2 to 3 s each on 4 vCPUs, summing to 30 s.", "Our DFT code, HSE06 single point of the perfect supercell for the step to the valence-band top (50 atoms, 1 k-point): 68 s on 16 vCPUs (Intel Xeon).", "Our DFT code, HSE06 single point with band edges for the step to the valence-band top (10 atoms, 100 k-points): 11 s on 16 vCPUs (Intel Xeon).", "Its runs, timed or not, include those on the perfect crystal, and the semilocal search for the defect's structures."]}}